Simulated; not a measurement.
{"formula": "Cu2HgSiSeS3", "space_group": "Cm", "property": "surface energy and band edges", "of": {"face": "(0 0 1)", "terminations": ["half a plane of Cu, with 2 S at 1.16 Å beneath it as cut", "half a plane of Cu, with Se at 1.27 Å beneath it as cut"]}, "method": {"name": "r²SCAN on a slab", "program": "dft"}, "notes": ["The cut leaves half of one plane on each side, and a face that ends in a whole plane can have very different values.", "The cut breaks 9.8 Cu–S (2.29 to 2.30 Å) and 3.3 Cu–Se (2.45 Å) bonds per nm², for the two new faces together.", "The slab's two sides differ, so its energy and stress are their means, and any pair of numbers is in the order of the terminations.", "The slab is bare and stoichiometric. A learned potential (PET-OMat) chose its cut.", "The values leave out spin–orbit coupling.", "The remaining notes are on the crystal's structure and ground state.", "r²SCAN puts Cu's and Ag's filled d levels too high, so such a compound's gap is typically 0.6 to 1.1 eV too narrow, and can close."], "caution": "Some of these results are doubtful; see the notes after them.", "values": {"mean_surface_energy_J_per_m2": null, "ionisation_energy_eV": null, "electron_affinity_eV": null}, "structure": {"cell": {"a": 7.843, "b": 7.825, "c": 6.487, "beta": 126.53}, "sites": [["Cu", "4b", 0, 0.2352, 0], ["Hg", "2a", 0.4923, 0, 0.488], ["Si", "2a", 0.9786, 0, 0.4771], ["Se", "2a", 0.3418, 0, 0.7573], ["S", "2a", 0.8973, 0, 0.7409], ["S", "4b", 0.3579, 0.2832, 0.2236]], "relaxed_in": "r²SCAN", "starting_structure": "a calculated one from the Open Quantum Materials Database", "slab": {"atoms": 32, "thickness_A": 20.8, "surface_cell": {"a": 5.54, "b": 5.54, "gamma": 90.1}}}, "ground_state": {"method": "r²SCAN", "program": "dft", "energy_above_hull_meV_per_atom": 30, "magnetic_order": "none"}, "notes_on_the_results": {"notes": ["As cut, the slab has an electric field inside, from a polar cut or from charge that passes between its sides, and it wasn't relaxed. Another termination of this face needn't have one. Such a field tilts a slab's levels, and makes its energy depend on its thickness. So its figures are unreliable, and none is given as a value."], "on_the_method": {"known_error": "None applies, since it gives no value."}}, "run_times": {"this_property": ["The learned potential PET-OMat, first guess at the structure, which DFT may not use (8 atoms): 18 s on 4 vCPUs (AMD EPYC).", "The learned potential PET-OMat, screening and relaxations of candidate slabs, 4 runs (at most 128 atoms): from 61 s (1 face) to 2.8 min (13 faces) on 16 vCPUs, summing to 6.2 min.", "r²SCAN single point, 7 runs: from 13 s (16 atoms, 105 k-points) to 5.0 min (80 atoms, 54 k-points, cell with vacuum) on 16 vCPUs, summing to 16 min.", "r²SCAN single point, 6 runs: from 14 s (8 atoms, 252 k-points) to 2.8 min (8 atoms, 1,260 k-points) on 4 vCPUs, summing to 6.3 min.", "r²SCAN relaxation in a fixed cell, 5 runs (cell with vacuum): from 24 s (24 atoms, 16 k-points, 5 steps) to 4.0 min (80 atoms, 12 k-points, 9 steps) on 16 vCPUs (AMD EPYC), summing to 9.6 min.", "r²SCAN single point, 13 runs: from 15 s (24 atoms, 25 k-points, cell with vacuum) to 5.2 min (80 atoms, 54 k-points, cell with vacuum) on 16 vCPUs (AMD EPYC), summing to 19 min.", "r²SCAN single point, 2 runs: 30 s (24 atoms, 9 k-points, cell with vacuum) and 32 s (8 atoms, 210 k-points) on 4 vCPUs (AMD EPYC).", "r²SCAN single point with band energies, 3 runs (cell with vacuum): from 59 s (40 atoms, 25 k-points, bands at 20 k-points) to 3.3 min (80 atoms, 15 k-points, bands at 17 k-points) on 16 vCPUs (AMD EPYC), summing to 7.3 min.", "r²SCAN single point with band energies (8 atoms, 100 k-points, bands at 1 k-point): 13 s on 4 vCPUs (AMD EPYC).", "HSE06 single point with band energies (8 atoms, 100 k-points, bands at 4 k-points): 38 s on 16 vCPUs (AMD EPYC).", "HSE06 single point, 3 runs (cell with vacuum): from 61 s (24 atoms, 9 k-points) to 2.8 min (48 atoms, 6 k-points) on 16 vCPUs (AMD EPYC), summing to 6.5 min.", "r²SCAN relaxation in a fixed cell (48 atoms, 12 k-points, cell with vacuum, 6 steps): 75 s on 16 vCPUs (AMD EPYC).", "r²SCAN single point with band energies (8 atoms, 128 k-points, bands at 1 k-point): 10 s on 4 vCPUs (Intel Xeon 6975P-C).", "Together these used 18 vCPU-hours.", "These runs were for 6 cuts of its faces together."]}}